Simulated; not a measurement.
{"formula": "YCuS2", "space_group": "P2/m", "property": "band gap under pressure", "method": {"name": "r²SCAN, from cells of slightly less and more volume with the shape and atoms relaxed, at 0 K", "program": "dft", "known_error": "In our tests of r²SCAN on nine mostly stiff crystals without moments, the gap's dE/d ln V was on average 1.0 eV from the measured one and its dE/dP 7 meV per GPa, though a soft crystal's error per GPa can be many times that."}, "notes": ["The remaining notes are on the crystal's structure and ground state.", "r²SCAN puts Cu's and Ag's filled d levels too high, so such a compound's gap is typically 0.6 to 1.1 eV too narrow, and can close."], "caution": "The crystal's structure or ground state is in some doubt; see the notes after the results.", "structure": {"cell": {"a": 6.16, "b": 3.905, "c": 6.794, "beta": 90.45}, "sites": [["Y", "1a", 0, 0, 0], ["Y", "1f", 0, 0.5, 0.5], ["Cu", "2m", 0.3752, 0, 0.327], ["S", "2m", 0.2502, 0, 0.6645], ["S", "2n", 0.2521, 0.5, 0.1719]], "relaxed_in": "r²SCAN", "starting_structure": "a calculated one from the Alexandria database"}, "values": {"gap_slope_with_pressure_meV_per_GPa": -35.9, "gap_slope_with_log_volume_eV": 2.5, "least_direct_gap_slope_with_log_volume_eV": 1.35, "hydrostatic_bulk_modulus_GPa": 69.8}, "ground_state": {"method": "r²SCAN", "program": "dft", "energy_above_hull_meV_per_atom": 7, "band_gap_eV": 1.39, "magnetic_order": "none"}, "notes_on_the_results": {"notes": ["With 2% less and more volume (steps of 0.02 in ln V), and the shape and atoms relaxed, the pressure changes by +1.46 and −1.33 GPa, which is a bulk modulus of 69.8 GPa. Each 1% of volume changes a by 0.31%, b by 0.30% and c by 0.39%, and the angles too.", "The r²SCAN gap changes by −53 meV when squeezed and by +48 meV when stretched, so dE/d ln V is 2.50 eV and dE/dP is −35.9 meV per GPa.", "The least direct gap changes by −28 meV when squeezed and by +26 meV when stretched, so its dE/d ln V is 1.35 eV and its dE/dP is −19.3 meV per GPa.", "The remaining notes are on the crystal's structure and ground state.", "The crystal lies 7 meV per atom above another structure of this formula, one from the Materials Project in space group Pnma."]}, "run_times": {"this_property": ["r²SCAN relaxation in a fixed cell, 7 runs (8 atoms, 216 k-points): from 6 s (2 steps) to 21 s (3 steps) on 16 vCPUs, summing to 98 s.", "r²SCAN single point with band energies, 3 runs (8 atoms, bands at 72 k-points): from 22 s to 27 s (both of those: 60 k-points) on 4 vCPUs (Intel Xeon), summing to 72 s.", "Together these used 31 vCPU-minutes."]}}